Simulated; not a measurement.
{"material": "amorphous SiO₂/largely crystalline HfO₂ with an oxide layer of Ga", "family": "dipole layers between amorphous silica and largely crystalline hafnia", "design": {"dopant": "Ga", "codopant": null, "share": 50}, "added_cations_1e14_per_cm2": {"Ga": 7.26}, "method": "Learned potentials made this structure. NEP89 quenched the two films, and PET-MAD relaxed them, and then, with every mass set to 25 u, melted the middle of the stack at 5000 K, held it at 3200 K for 4.5 ps, cooled it to 1400 K in 9 ps and then to 100 K, and relaxed it. r²SCAN at 500 eV (PAW, Γ point, dipole correction) then relaxed it for up to 12 steps, towards 0.12 eV/Å. Atoms tagged 0 stayed where the potentials put them, and those tagged 2 moved as one body. The undoped stacks' and crystalline oxides' values were calculated beforehand in the DFT code, with the same PAW files. A threshold shift is the vacuum step of a blank, which is the same stack with a layer of HfO₂, less this stack's.", "check_against_measurements": "This method missed its check: for six elements, differences between mean shifts were 0.32 V off, where 0.25 was allowed and predicting no change gives 0.44. That supports a large change's direction, and not its size. The other quantities are unchecked. No measured shift was compared for Ga.", "limits": "There is no silicon channel, gate metal or fixed charge, and the layer was put at the interface by hand. The potentials have no explicit long-range electrostatics. PET-MAD's energies favour large dipoles more than r²SCAN's do, so it probably exaggerates differences between layers. The slab's free faces can set its gap. The melt's height is fixed by an assumed volume for each oxide, which the added thickness mostly repeats.", "note": "This is one small glass. Its step scatters from glass to glass by 0.6 to 1.2 V, depending on the layer, so only the mean of many is a prediction. A state's shares are as the DFT code divides it among the atoms, and another division would give other shares.", "zero_of_the_shifts": "The blank only adds HfO₂ to HfO₂, which should shift nothing, yet its vacuum step lies 0.26 ± 0.05 V from that of the stack with no layer, for an unknown cause. So the zero of these shifts is unsure by about that much, and those from the blank were mostly more negative than the measured ones.", "threshold_shift_of_all_cells_V": {"mean": 0.137, "standard_error": 0.067, "cells": 128, "mean_from_the_stack_with_no_layer": 0.402}, "r2SCAN": {"vacuum_step_hafnia_less_silica_eV": -0.778, "slab_gap_eV": 3.597, "highest_filled_state_shares": {"O": 0.95, "Si": 0.0, "Hf": 0.05, "Ga": 0.0}, "lowest_empty_state_shares": {"O": 0.54, "Si": 0.04, "Hf": 0.12, "Ga": 0.3}, "threshold_shift_V": -0.83, "largest_force_left_eV_per_angstrom": 0.341, "dopants": {"Ga": {"effective_coordination_number": 4.04, "oxygen_bond_angstrom": 1.87, "share_of_its_oxygens_on_Si": 0.37, "share_of_its_oxygens_on_Hf": 0.74}}, "Si_O_Si_bridges": 41, "oxygens_on_one_Si": 14, "O_O_bonds": 0}, "structure_from_the_learned_potentials": {"cell_angstrom": [10.5, 10.5, 29.0], "elements": "O O O Si O Si O Si O O O Si Si O Si O Si O O Si O O O Si Si O O O Si Si O Si O Si O Si O Si O Si O O Si O Si O O O O Si O O O O O O O O O O Si O Si O Si O O O O O Si O Hf Hf O Hf O O O O O O Hf O Hf Hf O Hf O Hf O O O O O Hf Hf Hf O O Hf O Hf O O O O Hf Hf O O O Hf O O O Hf O O Hf O O O Hf O O O O O O Hf O Hf O O O Hf O O Hf O O Hf O Ga Ga O Ga Ga O Ga O O O O O O O Ga O Ga Ga O O", "tags": "11101001101000111110100100000011100101010110010010110101001111001000111022211212212212111122111211121212112121212212112221222121211121221212122111111111111111111111", "positions_angstrom": [[2.773, 5.561, 10.171], [2.822, 0.85, 12.193], [4.289, 0.399, 10.001], [3.048, 6.274, 8.713], [5.952, 6.649, 10.398], [3.704, 4.766, 6.248], [3.866, 1.414, 7.758], [2.81, 0.82, 10.587], [0.84, 9.591, 14.189], [5.513, 8.206, 5.633], [6.715, 5.332, 12.367], [8.765, 9.824, 6.566], [5.03, 0.634, 8.575], [2.208, 0.648, 5.809], [0.798, 8.125, 14.858], [3.38, 2.287, 14.421], [5.772, 7.684, 9.178], [8.099, 9.372, 11.996], [8.122, 0.895, 10.096], [8.962, 6.721, 6.757], [4.087, 6.305, 12.265], [8.94, 5.704, 8.037], [10.147, 10.12, 5.722], [3.035, 5.151, 11.732], [7.987, 1.631, 8.553], [7.657, 6.452, 5.787], [0.04, 3.918, 9.194], [5.44, 9.821, 7.684], [5.764, 9.775, 6.077], [8.961, 4.293, 8.833], [2.001, 7.898, 15.893], [7.504, 8.446, 13.209], [0.082, 1.324, 8.988], [3.611, 1.467, 6.158], [2.461, 5.691, 5.645], [5.668, 6.529, 11.973], [8.666, 0.412, 7.756], [6.914, 2.192, 13.516], [1.766, 6.825, 7.892], [0.427, 10.24, 9.238], [6.324, 6.992, 7.831], [8.189, 4.472, 10.252], [4.242, 3.594, 13.86], [6.371, 1.542, 8.625], [6.106, 6.777, 6.225], [8.392, 7.141, 13.486], [8.414, 3.063, 7.903], [5.112, 5.533, 5.822], [1.684, 10.185, 10.26], [1.471, 6.856, 6.283], [6.845, 8.927, 9.676], [9.658, 9.38, 9.818], [4.819, 0.511, 5.482], [3.887, 3.828, 12.286], [8.879, 8.308, 7.162], [0.008, 2.405, 11.314], [3.632, 4.993, 7.868], [3.628, 3.132, 5.836], [0.77, 6.872, 13.816], [9.27, 4.56, 12.802], [8.137, 9.774, 10.385], [6.031, 7.912, 12.753], [1.202, 9.896, 6.228], [1.726, 8.403, 5.748], [7.879, 4.323, 11.837], [1.096, 9.805, 7.832], [4.09, 7.516, 8.912], [7.354, 10.024, 5.749], [3.79, 9.775, 14.522], [2.271, 2.277, 9.995], [0.652, 2.555, 9.859], [10.402, 6.494, 6.015], [4.116, 9.502, 23.085], [9.372, 9.498, 23.097], [5.262, 0.75, 23.519], [3.097, 9.477, 19.42], [1.616, 4.352, 19.805], [0.336, 2.498, 21.7], [7.633, 6.941, 17.485], [5.588, 6.001, 21.7], [5.258, 4.252, 23.514], [3.873, 4.8, 14.878], [4.112, 5.999, 23.084], [8.118, 2.498, 21.514], [5.902, 0.719, 18.039], [1.453, 0.75, 21.982], [6.965, 2.315, 17.868], [2.045, 0.668, 13.949], [1.764, 0.72, 19.844], [8.467, 6.081, 19.307], [0.339, 9.499, 21.701], [8.114, 6.001, 21.513], [10.146, 4.387, 15.752], [9.463, 7.863, 19.857], [6.243, 0.75, 13.253], [1.448, 7.748, 21.978], [9.676, 5.95, 14.333], [2.994, 2.653, 19.363], [6.959, 7.71, 19.843], [2.822, 0.754, 23.457], [0.514, 0.692, 18.009], [0.015, 7.744, 23.512], [3.235, 5.88, 19.431], [5.258, 7.75, 23.515], [7.171, 4.401, 19.887], [4.0, 3.058, 17.364], [8.076, 0.75, 23.475], [5.727, 7.707, 18.221], [4.113, 2.499, 23.086], [1.581, 4.867, 12.37], [2.861, 5.996, 21.495], [9.401, 4.073, 18.831], [1.45, 4.248, 21.979], [2.867, 9.51, 21.497], [4.179, 4.202, 19.716], [5.593, 9.502, 21.705], [8.116, 2.648, 19.396], [9.908, 1.458, 16.632], [2.819, 4.251, 23.453], [9.37, 2.495, 23.096], [0.333, 5.996, 21.696], [9.464, 0.862, 19.35], [8.073, 7.75, 23.47], [6.704, 4.25, 21.996], [0.015, 4.246, 23.514], [5.331, 0.803, 16.095], [2.866, 2.497, 21.496], [7.036, 9.482, 17.751], [2.819, 7.752, 23.447], [10.271, 6.276, 18.109], [8.392, 9.577, 19.448], [4.813, 6.048, 17.696], [9.368, 5.996, 23.095], [4.173, 0.849, 19.074], [8.072, 4.249, 23.47], [8.122, 9.507, 21.514], [0.566, 4.431, 17.752], [0.02, 0.747, 23.517], [4.293, 7.734, 19.673], [6.708, 0.751, 21.999], [1.435, 2.553, 17.972], [5.592, 2.5, 21.706], [6.703, 7.751, 21.997], [2.346, 5.391, 17.557], [0.395, 7.951, 18.57], [5.583, 10.236, 14.568], [1.781, 7.673, 19.822], [3.735, 1.768, 16.15], [3.059, 9.317, 16.224], [9.634, 9.276, 17.727], [0.449, 3.498, 12.623], [0.626, 2.252, 14.006], [4.348, 9.156, 17.568], [5.775, 3.202, 14.118], [7.213, 9.089, 14.768], [2.294, 0.592, 16.192], [8.134, 2.225, 14.538], [9.819, 7.716, 15.586], [8.361, 8.462, 16.525], [7.384, 2.826, 12.092], [9.724, 2.55, 15.255], [3.905, 4.817, 16.67], [6.932, 0.623, 19.875], [1.64, 9.393, 18.018]]}, "structure_after_r2SCAN": {"cell_angstrom": [10.5, 10.5, 29.0], "elements": "O O O Si O Si O Si O O O Si Si O Si O Si O O Si O O O Si Si O O O Si Si O Si O Si O Si O Si O Si O O Si O Si O O O O Si O O O O O O O O O O Si O Si O Si O O O O O Si O Hf Hf O Hf O O O O O O Hf O Hf Hf O Hf O Hf O O O O O Hf Hf Hf O O Hf O Hf O O O O Hf Hf O O O Hf O O O Hf O O Hf O O O Hf O O O O O O Hf O Hf O O O Hf O O Hf O O Hf O Ga Ga O Ga Ga O Ga O O O O O O O Ga O Ga Ga O O", "tags": "11101001101000111110100100000011100101010110010010110101001111001000111022211212212212111122111211121212112121212212112221222121211121221212122111111111111111111111", "positions_angstrom": [[2.701, 5.644, 10.192], [2.906, 1.102, 12.151], [4.306, 0.394, 10.001], [3.048, 6.274, 8.713], [6.002, 6.787, 10.412], [3.704, 4.766, 6.248], [3.866, 1.414, 7.758], [2.842, 0.891, 10.563], [0.94, 10.146, 14.281], [5.513, 8.206, 5.633], [6.74, 5.465, 12.349], [8.765, 9.824, 6.566], [5.03, 0.634, 8.575], [2.208, 0.648, 5.809], [0.994, 8.616, 14.754], [3.497, 2.736, 14.42], [5.779, 7.749, 9.15], [8.097, 9.528, 11.946], [8.159, 0.969, 10.089], [8.962, 6.721, 6.757], [4.1, 6.578, 12.206], [8.94, 5.704, 8.037], [10.147, 10.12, 5.722], [3.021, 5.428, 11.77], [7.987, 1.631, 8.553], [7.657, 6.452, 5.787], [0.04, 3.918, 9.194], [5.44, 9.821, 7.684], [5.764, 9.775, 6.077], [8.961, 4.293, 8.833], [2.068, 8.372, 15.928], [7.621, 8.576, 13.175], [0.094, 1.337, 8.998], [3.611, 1.467, 6.158], [2.461, 5.691, 5.645], [5.713, 6.694, 11.983], [8.666, 0.412, 7.756], [7.121, 2.428, 13.574], [1.766, 6.825, 7.892], [0.459, 10.26, 9.248], [6.324, 6.992, 7.831], [8.165, 4.566, 10.208], [4.424, 3.948, 13.802], [6.371, 1.542, 8.625], [6.106, 6.777, 6.225], [8.62, 7.329, 13.251], [8.414, 3.063, 7.903], [5.112, 5.533, 5.822], [1.712, 10.244, 10.284], [1.471, 6.856, 6.283], [6.868, 9.005, 9.618], [9.678, 9.415, 9.81], [4.819, 0.511, 5.482], [3.886, 4.111, 12.269], [8.879, 8.308, 7.162], [0.178, 2.456, 11.338], [3.632, 4.993, 7.868], [3.628, 3.132, 5.836], [1.184, 7.573, 13.538], [9.391, 4.825, 12.624], [8.154, 9.841, 10.343], [6.129, 8.016, 12.823], [1.202, 9.896, 6.228], [1.726, 8.403, 5.748], [7.946, 4.513, 11.81], [1.096, 9.805, 7.832], [4.09, 7.516, 8.912], [7.354, 10.024, 5.749], [3.933, 10.163, 14.493], [2.321, 2.311, 9.878], [0.702, 2.572, 9.829], [10.402, 6.494, 6.015], [4.552, 10.085, 22.911], [9.808, 10.08, 22.923], [5.698, 1.332, 23.345], [3.466, 9.996, 19.259], [2.076, 4.9, 19.668], [0.772, 3.08, 21.526], [7.939, 7.416, 17.377], [6.024, 6.584, 21.526], [5.694, 4.834, 23.34], [4.226, 5.236, 14.746], [4.548, 6.581, 22.91], [8.554, 3.08, 21.34], [6.298, 1.358, 17.895], [1.889, 1.332, 21.808], [7.35, 2.945, 17.705], [2.187, 1.13, 13.94], [2.142, 1.325, 19.675], [8.886, 6.612, 19.155], [0.775, 10.081, 21.528], [8.549, 6.583, 21.339], [10.456, 5.003, 15.446], [9.878, 8.442, 19.622], [6.53, 0.963, 13.313], [1.884, 8.33, 21.804], [10.2, 6.367, 13.892], [3.501, 3.264, 19.242], [7.363, 8.299, 19.69], [3.258, 1.336, 23.284], [0.961, 1.374, 17.957], [0.451, 8.326, 23.338], [3.576, 6.448, 19.241], [5.694, 8.332, 23.341], [7.606, 4.948, 19.702], [4.528, 3.537, 17.221], [8.512, 1.332, 23.301], [6.069, 8.259, 18.096], [4.549, 3.081, 22.913], [1.544, 5.194, 12.504], [3.297, 6.578, 21.321], [9.894, 4.677, 18.857], [1.885, 4.83, 21.806], [3.303, 10.092, 21.323], [4.634, 4.833, 19.531], [6.029, 10.085, 21.531], [8.579, 3.203, 19.199], [10.253, 2.764, 16.979], [3.254, 4.833, 23.279], [9.806, 3.077, 22.923], [0.769, 6.579, 21.523], [9.867, 1.34, 19.19], [8.509, 8.332, 23.296], [7.14, 4.832, 21.822], [0.451, 4.829, 23.34], [5.558, 1.219, 15.997], [3.302, 3.079, 21.322], [7.268, 10.04, 17.636], [3.255, 8.334, 23.273], [10.657, 6.772, 17.891], [8.736, 10.093, 19.233], [5.11, 6.633, 17.514], [9.803, 6.578, 22.922], [4.567, 1.372, 18.935], [8.508, 4.831, 23.296], [8.558, 10.089, 21.34], [0.877, 4.861, 17.524], [0.455, 1.329, 23.343], [4.695, 8.304, 19.577], [7.144, 1.333, 21.825], [2.034, 3.119, 17.812], [6.028, 3.082, 21.532], [7.139, 8.333, 21.823], [2.689, 5.808, 17.363], [0.755, 8.477, 18.301], [5.743, 10.501, 14.584], [2.17, 8.207, 19.601], [3.982, 2.221, 16.122], [3.193, 9.76, 16.19], [9.879, 9.769, 17.398], [0.459, 3.697, 12.545], [0.711, 2.618, 14.035], [4.555, 9.587, 17.42], [5.92, 3.434, 14.017], [7.395, 9.249, 14.723], [2.49, 1.092, 16.129], [8.308, 2.559, 14.649], [10.034, 8.02, 15.288], [8.668, 8.795, 16.321], [7.616, 2.987, 12.134], [9.858, 3.167, 15.27], [4.292, 5.301, 16.552], [7.352, 1.239, 19.695], [1.908, 9.997, 17.936]]}, "run_times": ["melt and quench of 2 cells with the learned potential PET-MAD, 64 runs (164 atoms): 2,658 to 6,344 s each on 4 vCPUs (AMD EPYC, Intel Xeon).", "r²SCAN relaxation, 128 runs (164 atoms): 89 to 1,094 s each on 16 vCPUs (AMD EPYC, Intel Xeon).", "HSE06 single point, 4 runs (164 atoms): 358 to 728 s each on 16 vCPUs (AMD EPYC, Intel Xeon)."]}